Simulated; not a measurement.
{"subject": "A step of wet etching: the Si–N bond of Si(OH)F₂–NHSiH₃, attacked in water by two HF, with 3 further water molecules", "context": "The cluster is a free molecule that stands for one site of silicon nitride, with no lattice to hold it. The etchant is met in concentrated HF. Clusters and etchants are crossed systematically, so this needn't be a workable etch, and one step's rate isn't a film's etch rate.", "cluster_smiles": "O[Si:1](F)(F)[NH:2][SiH3]", "etchant_smiles": "[FH:3].F", "numbered_atoms": "1 is the centre, 2 leaves it, and 3 or an atom like it attacks. Protons on N, O, S and halogens are free to move, so the names are of the starting forms.", "total_charge": 0, "method": {"search": "A learned potential (OrbMol-v2), with a correction for the solvent that we fitted to DFT, searched at random for the complexes, intermediates and saddles, with protons passing directly or by way of the other molecules. It kept only paths on which the named etchant breaks the named bond, though a water may bind the centre too, and which leave the cluster's other bonds whole. So an attack by another of the molecules, on another bond or on a capping group may be faster. Most of that search ran on a quicker network that we taught to copy the potential, which then refined the lowest. All structures are closed shells, so no path by way of radicals, or of the solid's own electrons and holes, was searched.", "structures_and_vibrations": "B3LYP-D4 in PySCF, in a C-PCM continuum of water with SMD's radii (but at least 2 Å for metals), then converged the lowest candidates, followed each saddle downhill to both its ends by relaxations in short steps, and gave the vibrations, by differences of its forces. Its basis is def2-SVP on H to F, and def2-TZVP on heavier atoms without the main groups' f functions, with diffuse functions on N, chalcogens and halogens. Every structure, vibration and energy here is from DFT or beyond. ", "energies": "Final energies are single points by PySCF, in the def2-TZVPD basis with density fitting, in SMD's continuum of water at 25 °C, with SMD18's radii for Br and I and at least 2 Å for each metal. Elements past Kr have def2's scalar-relativistic core potentials, and there is no other relativity, no spin–orbit coupling and no counterpoise correction. The second continuum is C-PCM, with 1.2 times the van der Waals radii (1.32 Å for H, and at least 2.4 Å for metals) and no surface tensions. The values in a vacuum are on the same structures. There most ions with two or more negative charges don't bind their last electrons, which only the basis holds in. CCSD(T) is a composite estimate of its basis limit in a vacuum, with ωB97M-V's solvation energy added: Hartree–Fock in quadruple zeta, MP2's correlation extrapolated from triple and quadruple zeta (both by PySCF), and Psi4's DLPNO-CCSD(T) less its local MP2 in triple zeta, with its normal cut-offs, but for a tight one on pairs and looser ones on triples. The bases are jun-cc-pV(n+d)Z for H, B to F and Al to Cl, cc-pwCVnZ for the d block, and aug-cc-pwCVnZ less its highest diffuse shell for the heavier p block, with core potentials from Cu on. The d block's outer cores and the heavier p block's d shells are correlated, and other cores are frozen. On 14 small reactions of ours, the local approximation was 0.014 eV (0.6% of their mean size) from canonical CCSD(T) on average, and at most 0.04 eV (3%), and bound every complex a little too weakly.", "charges_and_bond_orders": "Charges, Wiberg's bond orders (both in intrinsic atomic orbitals) and frontier levels are ωB97M-V's in SMD. Atoms are numbered by their lines in that point's own structure, and angles are in degrees.", "free_energies": "A free energy adds to each method's energy the zero-point and thermal terms of a rigid rotor and harmonic oscillator, with Grimme's free-rotor entropy for soft modes, at 1 mol/L. Each state is the lowest arrangement that was found for it, with no symmetry number or entropy of conformers, so values are for one bond. Changes of conformer and of hydrogen bonds, the moves of protons away from an intermediate's centre or within the reactants' and products' complexes, and a metal's uptake of water are all taken to be fast.", "barriers_and_rates": "The barrier is the largest rise in free energy along the path, from the separate reactants, their complex, or any intermediate that is reached before that rise's top. B3LYP-D4, with estimated thermal terms, judges which minima off the path are so reached. But where such a minimum seemed deep enough to raise the barrier, and its way in lay within about 30 kJ/mol of that top, ωB97M-V at 25 °C settles it for all methods. Every method's barrier is along the path that is lowest by ωB97M-V, which needn't be its own lowest. Rates are Eyring's, with no tunnelling or recrossing. The continuum is that of pure water at 25 °C at every temperature, which is a rough stand-in for a hot or concentrated bath, and its own entropy is counted in the energy. Bringing molecules together costs a gas's entropy here, so a barrier from the separate reactants probably grows too fast with temperature, by roughly 15 kJ/mol in 100 K, and these rates give no reliable activation energy."}, "known_errors": "These calculations missed their check against measurements, in every method. On 31 measured rates of molecules in water, ωB97M-V's barriers are 13 kJ/mol (17%) off on average, which is over a hundredfold in rate. It orders 49 of 53 clearly different pairs of molecules' rates rightly, but its differences are about as far off as the measured ones are large. Against 19 etch rates of Si, Ge and their compounds, each taken as one site's barrier, it's 27 kJ/mol (30%) off, and orders only 16 of 21 clear pairs rightly, so it doesn't predict selectivities. Its 22 activation energies are 30 kJ/mol (51%) too low on average. No molecule tested an oxidation, fluoride's attack on Si, or any bond of Si or Ge but Si–O, and nothing tested HfO₂, ZrO₂, a low-k film or any III–V compound but AlN. For Si–N bonds, ωB97M-V's barriers are 38 kJ/mol (40%) too low on average against six etch rates of silicon nitride, and they wrongly make it faster than silica in dilute HF. In our own tests, three new searches in place of the one, with an earlier and less thorough way of following them up, moved 102 barriers by 4 kJ/mol (6%) on average, 13 of them by over 10, and by at most 26. Converging and vibrating the structures again in a triple-zeta basis on every atom moved 21 smaller cases' barriers by 1.2 kJ/mol (1.4%) on average, and by at most 4. The forces leave out the grid's response. Adding it, on a finer grid, moved 34 structures' free energies by 0.3 kJ/mol on average (0.4% of a typical barrier), and by at most 3.", "separate_reactants": {"about": "The zero of every level is the cluster alone at 1 mol/L, and the etchant together with its waters at 1 mol/L, each in the continuum. That leaves out the coming together of HF and HF from a dilute bath, whose free energy is +4 kJ/mol by ωB97M-V at 1 mol/L, from three waters round each.", "cluster": {"centre": "Si2", "centre's_charge": 2.03, "centre's_neighbours": [{"atoms": "Si2–N5", "group": "NH(Si), which leaves", "length_ang": 1.676, "bond_order": 0.83, "charge": -1.22, "hydrogen_bonds_accepted": 0}, {"atoms": "Si2–O1", "group": "OH", "length_ang": 1.615, "bond_order": 0.79, "charge": -0.91, "hydrogen_bonds_accepted": 0, "angle_from_the_leaving_atom": 109}, {"atoms": "Si2–F3", "group": "F", "length_ang": 1.608, "bond_order": 0.63, "charge": -0.58, "hydrogen_bonds_accepted": 0, "angle_from_the_leaving_atom": 114}, {"atoms": "Si2–F4", "group": "F", "length_ang": 1.605, "bond_order": 0.64, "charge": -0.58, "hydrogen_bonds_accepted": 0, "angle_from_the_leaving_atom": 110}], "highest_filled_eV": -10.361, "lowest_empty_eV": 0.695, "imaginary_modes_counted_as_real_per_cm": ["20i"]}, "etchant_with_its_waters": {"molecules": "2 HF + 3 H₂O", "highest_filled_eV": -11.835}}, "mechanism": "associative: the centre takes a new group, and the bond breaks afterwards", "lowest_path_found": [{"point": "the reactants' complex", "molecules": "Si₂H₅NOF₂ + 2 HF + 3 H₂O", "free_energy_at_25_C_kJ_per_mol": {"ωB97M-V": 29.1, "PBE0-D3(BJ)": 23.5, "r²SCAN-D4": 22.2, "LC-ωPBE-D3(BJ)": 29.0, "CCSD(T)": 32.2, "ωB97M-V in C-PCM": 33.6}, "energy_without_thermal_terms_by_ωB97M-V_kJ_per_mol": -34.8, "centre": "Si2", "centre's_charge": 2.01, "centre's_neighbours": [{"atoms": "Si2–N5", "group": "NH(Si), which leaves", "length_ang": 1.698, "bond_order": 0.79, "charge": -1.21, "hydrogen_bonds_accepted": 1}, {"atoms": "Si2–O1", "group": "OH", "length_ang": 1.6, "bond_order": 0.83, "charge": -0.93, "hydrogen_bonds_accepted": 0, "angle_from_the_leaving_atom": 114}, {"atoms": "Si2–F3", "group": "F", "length_ang": 1.605, "bond_order": 0.63, "charge": -0.58, "hydrogen_bonds_accepted": 0, "angle_from_the_leaving_atom": 112}, {"atoms": "Si2–F4", "group": "F", "length_ang": 1.605, "bond_order": 0.63, "charge": -0.58, "hydrogen_bonds_accepted": 0, "angle_from_the_leaving_atom": 108}]}, {"point": "saddle 1", "what": "Between the two ends of its descents, Si2–F8 forms and H20 moves from F8 to F7.", "unstable_mode_per_cm": "171i", "that_mode_mostly_changes": ["Si2–F8"], "free_energy_at_25_C_kJ_per_mol": {"ωB97M-V": 39.0, "PBE0-D3(BJ)": 40.9, "r²SCAN-D4": 34.0, "LC-ωPBE-D3(BJ)": 40.5, "CCSD(T)": 50.3, "ωB97M-V in C-PCM": 49.9}, "energy_without_thermal_terms_by_ωB97M-V_kJ_per_mol": -23.0, "centre": "Si2", "centre's_charge": 1.98, "centre's_neighbours": [{"atoms": "Si2–N5", "group": "NH(Si), which leaves", "length_ang": 1.69, "bond_order": 0.82, "charge": -1.2, "hydrogen_bonds_accepted": 0}, {"atoms": "Si2–O1", "group": "OH", "length_ang": 1.643, "bond_order": 0.73, "charge": -0.88, "hydrogen_bonds_accepted": 1, "angle_from_the_leaving_atom": 123}, {"atoms": "Si2–F3", "group": "F", "length_ang": 1.632, "bond_order": 0.58, "charge": -0.6, "hydrogen_bonds_accepted": 0, "angle_from_the_leaving_atom": 100}, {"atoms": "Si2–F4", "group": "F", "length_ang": 1.607, "bond_order": 0.63, "charge": -0.58, "hydrogen_bonds_accepted": 0, "angle_from_the_leaving_atom": 118}, {"atoms": "Si2–F8", "group": "F", "length_ang": 2.322, "bond_order": 0.17, "charge": -0.59, "hydrogen_bonds_accepted": 1, "angle_from_the_leaving_atom": 83}], "other_changing_bonds": [{"atoms": "F7–H20", "length_ang": 1.131, "bond_order": 0.42}, {"atoms": "F8–H20", "length_ang": 1.152, "bond_order": 0.4}]}, {"point": "intermediate 1", "what": "an adduct", "molecules": "Si₂H₅NOF₃⁻ + HF + H₃O⁺ + 2 H₂O", "free_energy_at_25_C_kJ_per_mol": {"ωB97M-V": 13.9, "PBE0-D3(BJ)": 14.2, "r²SCAN-D4": 5.4, "LC-ωPBE-D3(BJ)": 16.2, "CCSD(T)": 19.6, "ωB97M-V in C-PCM": 23.0}, "energy_without_thermal_terms_by_ωB97M-V_kJ_per_mol": -59.9, "centre": "Si2", "centre's_charge": 1.98, "centre's_neighbours": [{"atoms": "Si2–N5", "group": "NH(Si), which leaves", "length_ang": 1.768, "bond_order": 0.67, "charge": -1.14, "hydrogen_bonds_accepted": 1}, {"atoms": "Si2–O1", "group": "OH", "length_ang": 1.681, "bond_order": 0.68, "charge": -0.85, "hydrogen_bonds_accepted": 1, "angle_from_the_leaving_atom": 122}, {"atoms": "Si2–F3", "group": "F", "length_ang": 1.696, "bond_order": 0.52, "charge": -0.65, "hydrogen_bonds_accepted": 0, "angle_from_the_leaving_atom": 91}, {"atoms": "Si2–F4", "group": "F", "length_ang": 1.636, "bond_order": 0.6, "charge": -0.6, "hydrogen_bonds_accepted": 0, "angle_from_the_leaving_atom": 120}, {"atoms": "Si2–F8", "group": "F", "length_ang": 1.721, "bond_order": 0.47, "charge": -0.61, "hydrogen_bonds_accepted": 1, "angle_from_the_leaving_atom": 89}], "imaginary_modes_counted_as_real_per_cm": ["14i"]}, {"point": "saddle 2", "what": "Between the two ends of its descents, H13 moves from F7 to N5.", "unstable_mode_per_cm": "465i", "that_mode_mostly_changes": ["F7–H13", "N5–H13"], "free_energy_at_25_C_kJ_per_mol": {"ωB97M-V": 14.7, "PBE0-D3(BJ)": 12.4, "r²SCAN-D4": 1.9, "LC-ωPBE-D3(BJ)": 13.8, "CCSD(T)": 22.6, "ωB97M-V in C-PCM": 23.8}, "energy_without_thermal_terms_by_ωB97M-V_kJ_per_mol": -55.4, "centre": "Si2", "centre's_charge": 1.99, "centre's_neighbours": [{"atoms": "Si2–N5", "group": "NH₂(Si), which leaves", "length_ang": 1.797, "bond_order": 0.61, "charge": -1.07, "hydrogen_bonds_accepted": 0}, {"atoms": "Si2–O1", "group": "OH", "length_ang": 1.674, "bond_order": 0.69, "charge": -0.85, "hydrogen_bonds_accepted": 1, "angle_from_the_leaving_atom": 122}, {"atoms": "Si2–F3", "group": "F", "length_ang": 1.689, "bond_order": 0.52, "charge": -0.64, "hydrogen_bonds_accepted": 0, "angle_from_the_leaving_atom": 91}, {"atoms": "Si2–F4", "group": "F", "length_ang": 1.631, "bond_order": 0.61, "charge": -0.59, "hydrogen_bonds_accepted": 0, "angle_from_the_leaving_atom": 118}, {"atoms": "Si2–F8", "group": "F", "length_ang": 1.711, "bond_order": 0.47, "charge": -0.61, "hydrogen_bonds_accepted": 1, "angle_from_the_leaving_atom": 89}], "other_changing_bonds": [{"atoms": "N5–H13", "length_ang": 1.254, "bond_order": 0.46}, {"atoms": "F7–H13", "length_ang": 1.187, "bond_order": 0.36}]}, {"point": "intermediate 2", "what": "an adduct", "molecules": "Si₂H₆NOF₃ + HF + 3 H₂O", "free_energy_at_25_C_kJ_per_mol": {"ωB97M-V": -12.9, "PBE0-D3(BJ)": -8.2, "r²SCAN-D4": -14.9, "LC-ωPBE-D3(BJ)": -9.7, "CCSD(T)": -12.7, "ωB97M-V in C-PCM": -9.7}, "energy_without_thermal_terms_by_ωB97M-V_kJ_per_mol": -85.0, "centre": "Si2", "centre's_charge": 2.01, "centre's_neighbours": [{"atoms": "Si2–N5", "group": "NH₂(Si), which leaves", "length_ang": 1.962, "bond_order": 0.44, "charge": -0.95, "hydrogen_bonds_accepted": 0}, {"atoms": "Si2–O1", "group": "OH", "length_ang": 1.64, "bond_order": 0.74, "charge": -0.9, "hydrogen_bonds_accepted": 1, "angle_from_the_leaving_atom": 89}, {"atoms": "Si2–F3", "group": "F", "length_ang": 1.671, "bond_order": 0.56, "charge": -0.63, "hydrogen_bonds_accepted": 0, "angle_from_the_leaving_atom": 176}, {"atoms": "Si2–F4", "group": "F", "length_ang": 1.632, "bond_order": 0.6, "charge": -0.6, "hydrogen_bonds_accepted": 0, "angle_from_the_leaving_atom": 86}, {"atoms": "Si2–F8", "group": "F", "length_ang": 1.634, "bond_order": 0.59, "charge": -0.59, "hydrogen_bonds_accepted": 0, "angle_from_the_leaving_atom": 87}]}, {"point": "held point 1", "what": "No lower saddle was found for this part, in which Si2–N5 breaks. In its place this is the structure relaxed with Si2–N5 held apart, from which DFT falls to the bonded side when it's let go.", "force_left_on_that_bond_eV_per_ang": 0.08, "free_energy_at_25_C_kJ_per_mol": {"ωB97M-V": -2.1, "PBE0-D3(BJ)": 0.4, "r²SCAN-D4": -9.1, "LC-ωPBE-D3(BJ)": 5.0, "CCSD(T)": -1.7, "ωB97M-V in C-PCM": -0.1}, "energy_without_thermal_terms_by_ωB97M-V_kJ_per_mol": -57.9, "centre": "Si2", "centre's_charge": 2.12, "centre's_neighbours": [{"atoms": "Si2–N5", "group": "NH₂(Si), which leaves", "length_ang": 3.417, "bond_order": 0, "charge": -1.03, "hydrogen_bonds_accepted": 0}, {"atoms": "Si2–O1", "group": "OH", "length_ang": 1.585, "bond_order": 0.84, "charge": -0.93, "hydrogen_bonds_accepted": 1, "angle_from_the_leaving_atom": 76}, {"atoms": "Si2–F3", "group": "F", "length_ang": 1.594, "bond_order": 0.65, "charge": -0.57, "hydrogen_bonds_accepted": 0, "angle_from_the_leaving_atom": 174}, {"atoms": "Si2–F4", "group": "F", "length_ang": 1.588, "bond_order": 0.66, "charge": -0.57, "hydrogen_bonds_accepted": 0, "angle_from_the_leaving_atom": 72}, {"atoms": "Si2–F8", "group": "F", "length_ang": 1.588, "bond_order": 0.65, "charge": -0.57, "hydrogen_bonds_accepted": 0, "angle_from_the_leaving_atom": 72}]}, {"point": "the products' complex", "molecules": "SiHOF₄⁻ + SiH₆N⁺ + 3 H₂O", "free_energy_at_25_C_kJ_per_mol": {"ωB97M-V": -67.2, "PBE0-D3(BJ)": -57.6, "r²SCAN-D4": -68.2, "LC-ωPBE-D3(BJ)": -59.2, "CCSD(T)": -68.8, "ωB97M-V in C-PCM": -66.1}, "energy_without_thermal_terms_by_ωB97M-V_kJ_per_mol": -140.7, "centre": "Si2", "centre's_charge": 2.04, "centre's_neighbours": [{"atoms": "Si2–N5", "group": "NH₃(Si), which leaves", "length_ang": 3.849, "bond_order": 0, "charge": -0.8, "hydrogen_bonds_accepted": 0}, {"atoms": "Si2–O1", "group": "OH", "length_ang": 1.653, "bond_order": 0.72, "charge": -0.9, "hydrogen_bonds_accepted": 1}, {"atoms": "Si2–F3", "group": "F", "length_ang": 1.716, "bond_order": 0.49, "charge": -0.62, "hydrogen_bonds_accepted": 1}, {"atoms": "Si2–F4", "group": "F", "length_ang": 1.691, "bond_order": 0.52, "charge": -0.64, "hydrogen_bonds_accepted": 0}, {"atoms": "Si2–F7", "group": "F", "length_ang": 1.637, "bond_order": 0.59, "charge": -0.6, "hydrogen_bonds_accepted": 0}, {"atoms": "Si2–F8", "group": "F", "length_ang": 1.634, "bond_order": 0.6, "charge": -0.6, "hydrogen_bonds_accepted": 0}]}], "barrier": {"at_25_C_kJ_per_mol": {"ωB97M-V": 39.0, "PBE0-D3(BJ)": 40.9, "r²SCAN-D4": 34.0, "LC-ωPBE-D3(BJ)": 40.5, "CCSD(T)": 50.3, "ωB97M-V in C-PCM": 49.9}, "range_over_the_methods_kJ_per_mol": 16.3, "that_range_as_percent_of_ωB97M-V's_barrier": 42, "by_ωB97M-V_it_runs": "from the separate reactants to saddle 1", "its_parts_by_ωB97M-V_kJ_per_mol": {"energy_in_a_vacuum": 14.6, "the_continuum": -37.6, "zero_point_energy": 6.9, "thermal_enthalpy": -0.7, "minus_T_times_entropy": 55.8}, "the_same_rise_by_the_structures'_B3LYP-D4_kJ_per_mol": 42.5}, "rates": [{"celsius": 25, "barrier_by_ωB97M-V_kJ_per_mol": 39.0, "log10_of_the_rate_per_second_with_1_mol_per_L_of_etchant_with_its_parts_together": {"ωB97M-V": 6.0, "PBE0-D3(BJ)": 5.6, "r²SCAN-D4": 6.8, "LC-ωPBE-D3(BJ)": 5.7, "CCSD(T)": 4.0, "ωB97M-V in C-PCM": 4.1}}, {"celsius": 80, "barrier_by_ωB97M-V_kJ_per_mol": 49.7, "log10_of_the_rate_per_second_with_1_mol_per_L_of_etchant_with_its_parts_together": {"ωB97M-V": 5.5, "PBE0-D3(BJ)": 5.2, "r²SCAN-D4": 6.3, "LC-ωPBE-D3(BJ)": 5.3, "CCSD(T)": 3.9, "ωB97M-V in C-PCM": 3.9}}], "net_reaction": {"about": "That bond's reaction with the neutral reagent, between separate molecules in the continuum with no explicit water, each at 1 mol/L but for water, which is pure. Against eight measured equilibria, ωB97M-V's net reactions are 28 kJ/mol (109%) too favourable for the four in which HF replaces a borate's OH, and 6 (47%) off on average for the rest. Against the NBS tables (Wagman et al., J. Phys. Chem. Ref. Data 11, Suppl. 2, 1982), ωB97M-V in SMD hydrates a lone HF 14 kJ/mol (43%) too weakly, and a water 4 kJ/mol (16%) too strongly, which by itself makes the side with HF too high.", "smiles": "F + O[Si](F)(F)N[SiH3] >> N[SiH3] + O[Si](F)(F)F", "free_energy_at_25_C_kJ_per_mol": {"ωB97M-V": -52.2, "PBE0-D3(BJ)": -49.2, "r²SCAN-D4": -58.7, "LC-ωPBE-D3(BJ)": -46.4, "CCSD(T)": -54.6, "ωB97M-V in C-PCM": -54.2}, "energy_without_thermal_terms_by_ωB97M-V_kJ_per_mol": -46.9}, "other_saddles_or_held_points": {"about": "These are the structures' own B3LYP-D4 energies, with no thermal terms, above the reactants' complex. None is on the paths above.", "list": [{"between": ["an adduct", "an adduct"], "is_a_saddle": true, "energy_kJ_per_mol": -67.4, "changing_bonds_ang": ["O–H 1.24", "O–H 1.18"]}, {"between": ["the products' complex", "an adduct"], "is_a_saddle": true, "energy_kJ_per_mol": -22.0, "changing_bonds_ang": ["Si–N 3.27"]}, {"between": ["the products' complex", "an adduct"], "is_a_saddle": true, "energy_kJ_per_mol": -17.3, "changing_bonds_ang": ["O–H 1.49", "Si–N 3.21", "O–H 1.04"]}, {"between": ["intermediate 2", "an adduct"], "is_a_saddle": true, "energy_kJ_per_mol": -8.9, "changing_bonds_ang": ["Si–O 2.87", "F–H 1.07", "O–H 1.30"]}, {"between": ["intermediate 2", "an adduct"], "is_a_saddle": true, "energy_kJ_per_mol": -8.1, "changing_bonds_ang": ["Si–F 2.47", "F–H 1.04", "O–H 1.35"]}, {"between": ["intermediate 2", "an adduct"], "is_a_saddle": true, "energy_kJ_per_mol": -7.8, "changing_bonds_ang": ["Si–F 2.51", "F–H 1.05", "O–H 1.33"]}, {"between": ["the reactants' complex", "intermediate 2"], "is_a_saddle": true, "energy_kJ_per_mol": 29.3, "changing_bonds_ang": ["Si–F 2.27", "F–H 1.06", "F–H 1.28", "O–H 1.31", "O–H 1.10"]}]}, "starts_in_the_search": 8682, "series": ["Si–NHSiH₃, with OH or F on the centre, in which what changes is the number of F groups on the centre", "Si(OH)F₂–NHSiH₃ with each etchant"], "structures_ang": {"the separate cluster": ["O -0.870 -0.679 1.599", "Si -1.295 -0.298 0.088", "F -2.300 0.957 0.136", "F -2.203 -1.433 -0.591", "N 0.084 -0.042 -0.831", "Si 1.683 0.453 -0.330", "H -1.481 -0.571 2.345", "H -0.021 -0.196 -1.838", "H 2.556 -0.709 -0.029", "H 2.287 1.232 -1.436", "H 1.558 1.286 0.887"], "the reactants' complex": ["O -0.982 -0.059 -1.862", "Si -1.120 1.333 -1.086", "F -1.859 2.331 -2.102", "F -2.140 1.251 0.151", "N 0.349 1.965 -0.514", "Si 1.921 1.884 -1.302", "F -1.324 -0.701 2.877", "F 2.077 -1.527 0.876", "O -0.027 -2.211 -0.668", "O -2.097 -2.095 1.077", "O 0.966 0.335 1.911", "H -0.578 -0.872 -1.438", "H 0.233 2.808 0.060", "H 2.962 2.045 -0.261", "H 2.083 2.951 -2.319", "H 2.025 0.559 -1.948", "H -1.670 -1.290 2.104", "H 1.611 -0.726 1.338", "H 0.116 -3.001 -1.213", "H 0.810 -2.055 -0.173", "H -2.822 -1.664 0.597", "H -1.360 -2.196 0.418", "H 0.122 0.009 2.304", "H 0.703 0.927 1.173"], "saddle 1": ["O 1.957 -1.566 0.573", "Si 1.799 -0.989 -0.957", "F 2.994 0.121 -0.905", "F 2.409 -1.999 -2.048", "N 0.513 -0.003 -1.435", "Si 0.510 1.730 -1.605", "F -1.700 -2.291 0.295", "F 0.157 -2.630 -0.990", "O -1.626 -0.237 1.753", "O 0.804 0.228 2.384", "O -2.703 1.766 0.529", "H 1.447 -2.367 0.775", "H -0.384 -0.458 -1.596", "H -0.866 2.117 -1.996", "H 0.866 2.406 -0.332", "H 1.463 2.187 -2.646", "H -2.753 1.653 -0.434", "H -1.643 -1.056 1.152", "H -2.021 0.553 1.242", "H -0.785 -2.466 -0.346", "H 1.329 -0.384 1.819", "H -0.644 -0.024 1.995", "H -2.202 2.588 0.657", "H 1.077 1.120 2.115"], "intermediate 1": ["O 1.172 -1.060 -1.216", "Si 0.305 0.226 -1.865", "F -0.327 -0.766 -3.087", "F 1.041 1.162 -2.987", "N -1.319 0.646 -1.307", "Si -1.656 2.120 -0.387", "F -2.138 -1.221 0.179", "F 0.966 1.230 -0.634", "O 1.693 -1.411 1.292", "O -0.579 -2.077 2.233", "O 2.003 1.068 1.887", "H -2.014 0.488 -2.043", "H -1.770 -0.469 -0.418", "H -1.219 1.947 1.015", "H -3.128 2.297 -0.422", "H -1.014 3.317 -0.978", "H -1.200 -1.807 1.520", "H 1.058 -1.900 -1.686", "H 1.520 -1.304 0.294", "H 1.881 -0.461 1.628", "H 0.796 -1.711 1.706", "H -0.688 -3.037 2.323", "H 2.923 1.369 1.949", "H 1.692 1.353 1.003"], "saddle 2": ["O 1.221 -1.021 -1.288", "Si 0.301 0.264 -1.840", "F -0.261 -0.635 -3.155", "F 0.962 1.364 -2.846", "N -1.386 0.533 -1.279", "Si -1.809 1.973 -0.299", "F -2.060 -1.374 0.087", "F 0.848 1.180 -0.502", "O 1.733 -1.519 1.212", "O -0.561 -2.132 2.074", "O 2.176 0.926 1.894", "H -2.034 0.426 -2.069", "H -1.708 -0.456 -0.578", "H -1.386 1.741 1.095", "H -3.285 2.081 -0.371", "H -1.190 3.192 -0.860", "H -1.174 -1.829 1.347", "H 1.176 -1.821 -1.834", "H 1.572 -1.365 0.222", "H 1.978 -0.598 1.579", "H 0.802 -1.774 1.614", "H -0.810 -1.619 2.858", "H 3.107 1.200 1.878", "H 1.789 1.263 1.061"], "intermediate 2": ["O 1.117 0.138 0.182", "Si 0.964 1.621 -0.501", "F 2.562 1.736 -0.975", "F 0.454 1.811 -2.039", "N -0.934 1.599 -0.002", "Si -1.378 1.713 1.749", "F 1.093 -3.545 -0.446", "F 1.089 2.974 0.406", "O -0.501 -1.993 0.453", "O 3.091 -1.593 -0.309", "O -2.284 -0.772 -1.212", "H -2.165 -0.886 -2.168", "H -1.384 2.380 -0.497", "H -0.334 1.039 2.540", "H -1.467 3.150 2.073", "H -2.686 1.046 1.917", "H 0.362 -2.906 -0.080", "H -3.242 -0.826 -1.068", "H 3.704 -1.771 0.421", "H 0.059 -1.175 0.482", "H 2.511 -2.382 -0.355", "H -1.369 0.756 -0.425", "H -1.220 -1.738 -0.175", "H 1.955 -0.378 0.030"], "held point 1": ["O 1.844 0.249 0.714", "Si 2.018 1.811 0.517", "F 3.252 2.350 1.370", "F 2.313 2.263 -0.977", "N -0.706 1.007 -1.384", "Si -2.041 1.589 -0.463", "F -0.549 -2.186 -1.586", "F 0.781 2.648 1.056", "O -1.687 -2.194 0.507", "O 2.004 -1.430 -1.170", "O -0.202 -0.886 2.272", "H 0.530 -0.467 1.771", "H -0.483 1.483 -2.258", "H -1.940 1.087 0.929", "H -1.986 3.072 -0.472", "H -3.388 1.187 -0.967", "H -1.050 -2.213 -0.662", "H -0.736 -0.142 2.594", "H 2.536 -2.202 -0.921", "H -1.810 -3.097 0.841", "H 1.099 -1.776 -1.351", "H -0.582 0.001 -1.498", "H -1.131 -1.714 1.192", "H 1.914 -0.441 -0.055"], "the products' complex": ["O 0.818 0.942 -0.482", "Si 0.484 0.879 -2.099", "F 1.736 -0.257 -2.392", "F -0.774 1.986 -1.873", "N -1.193 1.326 1.336", "Si -2.827 1.217 0.539", "F -0.581 -0.192 -2.731", "F 1.205 1.903 -3.148", "O 2.068 -2.707 -1.215", "O 2.007 -1.054 0.949", "O -0.230 -0.994 2.589", "H 1.283 -3.267 -1.315", "H -0.415 1.365 0.626", "H -3.782 0.932 1.628", "H -2.730 0.101 -0.417", "H -3.089 2.519 -0.095", "H -0.755 -1.794 2.435", "H 1.399 0.261 -0.064", "H -0.960 0.470 1.904", "H -1.097 2.140 1.957", "H 2.075 -1.768 0.265", "H 0.577 -1.104 2.031", "H 2.888 -0.983 1.349", "H 1.895 -1.922 -1.775"]}, "run_times": ["search by a learned potential (OrbMol-v2) plus a model of solvation (24 atoms): 616 s on 32 vCPUs (AMD EPYC).", "convergence of saddles, with the descents to their ends, by B3LYP-D4 in C-PCM water, in PySCF, 10 runs (24 atoms): 372 to 979 s each on 8 vCPUs (AMD EPYC).", "relaxation of the lowest candidates by B3LYP-D4 in C-PCM water, in PySCF, 6 runs (24 atoms): 302 to 444 s each on 8 vCPUs (AMD EPYC, Intel Xeon).", "vibrations by B3LYP-D4 in C-PCM water, in PySCF, 7 runs (24 atoms): 609 to 740 s each on 16 vCPUs (AMD EPYC, Intel Xeon).", "def2-TZVPD single points in PySCF, in four functionals in SMD water, and in ωB97M-V also in C-PCM and a vacuum, 16 runs (2 to 24 atoms): 11 to 944 s each on 4 vCPUs (AMD EPYC, Intel Xeon).", "search by a learned potential (OrbMol-v2) plus a model of solvation, 2 runs (11 to 13 atoms): 67 to 159 s each on 16 vCPUs (AMD EPYC, Intel Xeon).", "relaxation of the lowest candidates by B3LYP-D4 in C-PCM water, in PySCF, 5 runs (2 to 13 atoms): 12 to 151 s each on 4 vCPUs (AMD EPYC).", "vibrations by B3LYP-D4 in C-PCM water, in PySCF, 5 runs (2 to 13 atoms): 7 to 187 s each on 4 vCPUs (AMD EPYC).", "search by a learned potential (OrbMol-v2) plus a model of solvation, 3 runs (2 to 7 atoms): 11 to 93 s each on 4 vCPUs (AMD EPYC)."]}